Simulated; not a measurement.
{"formula": "MoRuSi", "space_group": "Pnma", "property": "Bader charges", "method": {"name": "r²SCAN, with Bader's analysis of the density", "program": "our DFT code", "known_error": "In our tests on over 100 crystals, our DFT code's and VASP's mean charges of an element differed by 0.01 e in the median, and by about 0.3 e at most, in perchlorates, where our DFT code's match a calculation with all the electrons."}, "notes": ["A Bader charge is not an oxidation state: in a salt it's usually smaller, and in an alloy it also counts how the atoms share the space.", "Our own script averages the atoms' charges, and gives any maximum of the density on a bond between two like atoms of a non-metal or metalloid to those atoms.", "Electrons between the atoms, as in an electride, count as an atom's unless the density has a maximum there."], "values": {"mean_charges_e": {"Mo": 0.76, "Ru": -0.99, "Si": 0.23}, "mean_basin_volumes_Å3": {"Mo": 14.3, "Ru": 16.3, "Si": 11.2}}, "structure": {"cell": {"a": 6.242, "b": 3.758, "c": 7.127}, "sites": [["Mo", "4c", 0.0228, 0.25, 0.1751], ["Ru", "4c", 0.1479, 0.25, 0.561], ["Si", "4c", 0.2682, 0.25, 0.8764]], "relaxed_in": "r²SCAN", "starting_structure": "a calculated one from the Alexandria database"}, "ground_state": {"method": "r²SCAN", "program": "our DFT code", "energy_above_hull_meV_per_atom": 55, "magnetic_order": "none"}, "run_times": {"this_property": ["Our DFT code, r²SCAN single point with Bader charges (12 atoms, 540 k-points): 53 s on 4 vCPUs (AMD EPYC)."]}}